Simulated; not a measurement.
{"formula": "Cs4RbReO6", "space_group": "C2/m", "property": "Bader charges", "method": {"name": "r²SCAN, with Bader's analysis of the density", "program": "our DFT code", "known_error": "In our tests on over 100 crystals, our DFT code's and VASP's mean charges of an element differed by 0.01 e in the median, and by about 0.3 e at most, in perchlorates, where our DFT code's match a calculation with all the electrons."}, "notes": ["A Bader charge is not an oxidation state: in a salt it's usually smaller, and in an alloy it also counts how the atoms share the space.", "Our own script averages the atoms' charges, and gives any maximum of the density on a bond between two like atoms of a non-metal or metalloid to those atoms.", "The values leave out spin–orbit coupling.", "The remaining notes are on the crystal's structure and ground state.", "The gap in r²SCAN is typically 20 to 30% too narrow, by our tests."], "structure": {"cell": {"a": 6.897, "b": 12.053, "c": 6.65, "beta": 111.91}, "sites": [["Cs", "4g", 0, 0.3353, 0], ["Cs", "4h", 0, 0.1669, 0.5], ["Rb", "2a", 0, 0, 0], ["Re", "2d", 0, 0.5, 0.5], ["O", "4i", 0.337, 0, 0.6764], ["O", "8j", 0.1758, 0.3892, 0.6801]], "relaxed_in": "r²SCAN", "starting_structure": "a calculated one from the Open Quantum Materials Database"}, "values": {"mean_charges_e": {"Cs": 0.83, "Rb": 0.85, "Re": 3.06, "O": -1.21}, "mean_basin_volumes_Å3": {"Cs": 32.5, "Rb": 26.4, "Re": 8.9, "O": 15.2}}, "ground_state": {"method": "r²SCAN", "program": "our DFT code", "energy_above_hull_meV_per_atom": 5, "magnetic_order": "none"}, "run_times": {"this_property": ["Our DFT code, r²SCAN single point with Bader charges (12 atoms, 180 k-points): 45 s on 4 vCPUs (Intel Xeon)."]}}